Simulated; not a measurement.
{"formula": "Ba6Sr2Ag", "space_group": "P-6m2", "property": "Bader charges", "method": {"name": "r²SCAN, with Bader's analysis of the density", "program": "our DFT code", "known_error": "In our tests on over 100 crystals, our DFT code's and VASP's mean charges of an element differed by 0.01 e in the median, and by about 0.3 e at most, in perchlorates, where our DFT code's match a calculation with all the electrons."}, "notes": ["Sites are numbered by element in the order of the structure's list, and are given only where an element's atoms differ by 0.05 e or more.", "A Bader charge is not an oxidation state: in a salt it's usually smaller, and in an alloy it also counts how the atoms share the space.", "Our own script averages the atoms' charges, and gives any maximum of the density on a bond between two like atoms of a non-metal or metalloid to those atoms.", "The remaining notes are on the crystal's structure and ground state.", "r²SCAN can give a metal moments that are too large, or that the real one lacks, and can choose the wrong order."], "caution": "Some of these results are doubtful; see the notes after them.", "values": {"mean_charges_e": null}, "structure": {"cell": {"a": 4.507, "c": 30.197}, "sites": [["Ba", "2g", 0, 0, 0.1972], ["Ba", "2g", 0, 0, 0.4329], ["Ba", "2h", "1/3", "2/3", 0.0714], ["Sr", "2h", "1/3", "2/3", 0.3143], ["Ag", "1a", 0, 0, 0]], "relaxed_in": "r²SCAN", "starting_structure": "a calculated one from the Alexandria database"}, "ground_state": {"method": "r²SCAN", "program": "our DFT code", "energy_above_hull_meV_per_atom": 50, "magnetic_order": "antiferromagnetic", "kind_of_order_is_decided_in_this_method": false}, "notes_on_the_results": {"notes": ["A run for this analysis departs from the ground state's: a moment differs by 0.20 μB. So one of the two isn't converged, or they are in different states. For that reason its figures, which follow, don't count as the crystal's values.", "Bader charges, in e, as each element's mean: Ba +0.40, Sr −0.21 and Ag −1.39.", "The density has maxima away from the nuclei, whose 0.59 electrons per formula unit belong to no atom.", "Where an element's atoms differ, their charges by site are: Ba1 +0.23, Ba2 +0.19 and Ba3 +0.78.", "The atoms' regions have mean volumes, in Å³, of: Ba 56.0, Sr 66.0 and Ag 48.1. They leave out 3% of the cell, where the density is under 0.001 electrons per bohr³ or belongs to no atom.", "The remaining notes are on the crystal's structure and ground state.", "The magnetic order is undecided, since the lowest states are too close to rank with confidence."]}, "run_times": {"this_property": ["Our DFT code, r²SCAN single point with Bader charges, 2 runs (18 atoms, 121 k-points, spin-polarised): 8.6 to 27 min each on 16 vCPUs (AMD EPYC)."]}}